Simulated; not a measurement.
{"material": "amorphous Ho₀.₇Al₀.₃O₁.₅ on GaN", "family": "amorphous insulators on GaN and silicon carbide", "design": {"channel": "GaN", "host": "Ho", "guest": "Al", "share": 0.3, "nitrogen": 0}, "what": "one cell of amorphous Ho₀.₇Al₀.₃O₁.₅", "formula": "Al12Ho28O60", "method": "Quenched from the melt with the learned potential PET-MAD, which also gave the vibrations, and relaxed with its cell in r²SCAN (our DFT code). The gap with vibrations is from one snapshot, so its difference from the gap at rest is noisy. A gap is at Γ. It passes over one filled level for every 20 anions, and up to as many empty ones that are spread over fewer than ten atoms. The optical permittivity is from r²SCAN in VASP.", "check_against_measurements": {"summary": "Barriers for holes were compared with 18 photoemission values from three groups, mostly of simple oxides on GaN. A change of insulator within one group's values was 0.63 eV off, against 1.03 eV for predicting no change, but among the metal oxides alone it was hardly better than predicting no change. Barriers for electrons failed the same check (1.6 eV off, no better than no change), and oxynitrides, the interface's own dipole and the other properties are unchecked.", "properties": {"barrier for holes": {"bar": "missed, with an error in a change of 0.63 eV, where 0.5 was allowed and predicting no change gives 1.03", "least_change_taken_as_resolved": "0.65 eV"}}, "failed": {"barrier for electrons": "an error in a change of 1.63 eV, against a bar of 0.50 and 1.60 for predicting no change"}}, "known_limit": "Against 12 measured cases on GaN and SiC, ten of this method's conduction edges were within about 0.8 eV, as often high as low. MgO's was about 3 eV too low, and that of an oxide of Al and Ti 1.5 eV too high. So a change in the barrier for electrons between insulators was no better than predicting none. Where our DFT code holds a lanthanide's 4f shell in the core, it uses pslibrary's PAW files with an added f projector. That projector was set by agreement with VASP, so a repeat in VASP isn't wholly independent.", "caveats": ["The learned potential treated Ho as Y. DFT has Ho with its 4f shell in the core, so the edges leave out any 4f levels.", "By our own rule, a cell is partly crystallised if its cations' strongest Bragg peak is over half a perfect crystal's. Glassy ones have 0.15 to 0.4 of it, and some lie between.", "The hybrid's gaps of these glasses can miss those of real films by about 2 eV either way. Silica's is 9.9 eV against a measured 8.9 (Afanas'ev and Stesmans, 2000), and MgO's barriers on GaN are 2.3 eV for holes and 0.1 for electrons, against a measured 1.2 and 2.8 (Supardan and colleagues, 2019)."], "quench_ps": 13.8, "partly_crystallised": false, "density_g_cm3": 7.084, "optical_permittivity_zz": 3.446, "gap_ev": {"r2scan": 4.222, "hse06": 5.216, "dielectric_dependent_pbe0": 6.317, "dielectric_dependent_pbe0_with_vibrations": 6.197}, "cations": {"Al": {"anions_around": 4.25, "median_bond_angstrom": 1.776}, "Ho": {"anions_around": 6.214, "median_bond_angstrom": 2.264}}, "largest_force_left_ev_angstrom": 0.054, "structure_from_learned_potential": {"lattice_angstrom": [[11.232, 0.0, 0.0], [0.0, 11.232, 0.0], [0.0, 0.0, 11.232]], "sites_fractional": [["Al", 0.7402, 0.5159, 0.8993], ["Al", 0.4204, 0.5426, 0.1797], ["Al", 0.8341, 0.5841, 0.1622], ["Ho", 0.3862, 0.9478, 0.7995], ["Ho", 0.8546, 0.9366, 0.7108], ["O", 0.6534, 0.3303, 0.6603], ["O", 0.0086, 0.501, 0.6631], ["Ho", 0.8407, 0.3855, 0.6583], ["O", 0.8023, 0.5682, 0.7646], ["O", 0.4738, 0.7905, 0.7053], ["O", 0.6007, 0.5866, 0.9019], ["O", 0.0813, 0.5874, 0.9503], ["O", 0.7735, 0.8129, 0.8621], ["Al", 0.2706, 0.3425, 0.6338], ["O", 0.6622, 0.1487, 0.9816], ["O", 0.0616, 0.7134, 0.4764], ["O", 0.9752, 0.6318, 0.2105], ["O", 0.0954, 0.4579, 0.3796], ["Ho", 0.6675, 0.6214, 0.3879], ["O", 0.8426, 0.7235, 0.393], ["Ho", 0.5795, 0.2384, 0.8197], ["O", 0.1801, 0.2338, 0.5619], ["Al", 0.9939, 0.7424, 0.3312], ["O", 0.4517, 0.3619, 0.9193], ["Ho", 0.334, 0.1208, 0.4985], ["O", 0.3454, 0.7954, 0.1484], ["Ho", 0.8415, 0.1621, 0.9021], ["Ho", 0.9501, 0.7177, 0.8897], ["O", 0.0362, 0.8202, 0.0427], ["O", 0.5863, 0.3109, 0.4153], ["O", 0.8235, 0.5964, 0.0054], ["O", 0.1674, 0.0111, 0.4158], ["O", 0.8808, 0.2566, 0.5092], ["Ho", 0.6796, 0.7834, 0.035], ["O", 0.7269, 0.3631, 0.914], ["Ho", 0.514, 0.0429, 0.0706], ["Ho", 0.7489, 0.8874, 0.3084], ["Ho", 0.9796, 0.0906, 0.4223], ["O", 0.3988, 0.6046, 0.0262], ["O", 0.7148, 0.6785, 0.1993], ["Ho", 0.2302, 0.9383, 0.247], ["O", 0.0248, 0.2362, 0.286], ["O", 0.2686, 0.5199, 0.2203], ["O", 0.9561, 0.287, 0.7955], ["O", 0.5772, 0.8874, 0.1773], ["Ho", 0.1435, 0.9703, 0.9594], ["Ho", 0.6847, 0.16, 0.529], ["Ho", 0.1457, 0.8673, 0.5728], ["O", 0.7901, 0.0391, 0.4195], ["O", 0.542, 0.6081, 0.5727], ["Ho", 0.916, 0.3958, 0.3738], ["O", 0.5033, 0.4105, 0.1907], ["O", 0.8043, 0.9143, 0.1106], ["Al", 0.0224, 0.2017, 0.1316], ["O", 0.9759, 0.0289, 0.8569], ["O", 0.5234, 0.0545, 0.5342], ["O", 0.0479, 0.0454, 0.1214], ["O", 0.3127, 0.4708, 0.5489], ["O", 0.1543, 0.756, 0.2825], ["Ho", 0.6493, 0.7086, 0.737], ["Ho", 0.3011, 0.2262, 0.9422], ["Ho", 0.0839, 0.1557, 0.7166], ["O", 0.3036, 0.0511, 0.0779], ["O", 0.004, 0.7892, 0.7161], ["O", 0.3869, 0.9094, 0.3512], ["O", 0.2218, 0.083, 0.8295], ["Al", 0.4017, 0.6507, 0.648], ["Ho", 0.1548, 0.6558, 0.1155], ["Ho", 0.5112, 0.411, 0.5603], ["Ho", 0.1993, 0.3387, 0.269], ["O", 0.8017, 0.5053, 0.4981], ["O", 0.7612, 0.7949, 0.6149], ["O", 0.5943, 0.8014, 0.3921], ["O", 0.2709, 0.8258, 0.9094], ["O", 0.1503, 0.2796, 0.0768], ["O", 0.4734, 0.643, 0.2859], ["O", 0.0057, 0.0146, 0.6018], ["O", 0.3532, 0.244, 0.3363], ["O", 0.3036, 0.7261, 0.5517], ["Ho", 0.0731, 0.4435, 0.8272], ["Al", 0.4739, 0.8039, 0.2653], ["Al", 0.4973, 0.2841, 0.2889], ["Ho", 0.2208, 0.6012, 0.4196], ["O", 0.3066, 0.9662, 0.6221], ["O", 0.5082, 0.8511, 0.9509], ["O", 0.4083, 0.2646, 0.6371], ["O", 0.4521, 0.108, 0.8843], ["O", 0.387, 0.5594, 0.7705], ["O", 0.7962, 0.4443, 0.2229], ["Al", 0.954, 0.919, 0.136], ["Al", 0.4559, 0.5176, 0.9011], ["O", 0.2159, 0.3281, 0.7831], ["Al", 0.385, 0.7683, 0.0009], ["Ho", 0.473, 0.8718, 0.523], ["Ho", 0.696, 0.3026, 0.1089], ["Ho", 0.908, 0.6587, 0.5827], ["O", 0.7431, 0.1074, 0.7275], ["O", 0.5693, 0.1798, 0.1998], ["O", 0.9634, 0.8975, 0.2911], ["O", 0.8816, 0.2342, 0.0794]]}, "structure_after_r2scan": {"lattice_angstrom": [[11.114, -0.067, -0.16], [-0.067, 11.0, 0.087], [-0.16, 0.087, 11.319]], "sites_fractional": [["Al", 0.7437, 0.5146, 0.8992], ["Al", 0.4173, 0.543, 0.1829], ["Al", 0.8304, 0.5787, 0.1633], ["Ho", 0.3834, 0.9409, 0.7997], ["Ho", 0.8551, 0.937, 0.7095], ["O", 0.6566, 0.3318, 0.6583], ["O", 0.0123, 0.5036, 0.6579], ["Ho", 0.8455, 0.3857, 0.6549], ["O", 0.8108, 0.568, 0.7685], ["O", 0.4751, 0.7906, 0.7055], ["O", 0.6027, 0.5857, 0.8984], ["O", 0.0754, 0.586, 0.9533], ["O", 0.7701, 0.8145, 0.8598], ["Al", 0.2769, 0.3477, 0.6403], ["O", 0.6613, 0.1431, 0.9751], ["O", 0.0607, 0.7138, 0.4757], ["O", 0.9718, 0.6283, 0.219], ["O", 0.1046, 0.454, 0.3852], ["Ho", 0.667, 0.6266, 0.3885], ["O", 0.8393, 0.7309, 0.3933], ["Ho", 0.575, 0.2411, 0.8158], ["O", 0.1854, 0.2373, 0.5664], ["Al", 0.9901, 0.7466, 0.3323], ["O", 0.4552, 0.3597, 0.9204], ["Ho", 0.3337, 0.1222, 0.5037], ["O", 0.3368, 0.7945, 0.149], ["Ho", 0.8409, 0.1619, 0.8975], ["Ho", 0.9461, 0.7189, 0.888], ["O", 0.0301, 0.8192, 0.0434], ["O", 0.5936, 0.3037, 0.4122], ["O", 0.8209, 0.6008, 0.0084], ["O", 0.1676, 0.0115, 0.418], ["O", 0.89, 0.2574, 0.5117], ["Ho", 0.6773, 0.7793, 0.0326], ["O", 0.728, 0.3592, 0.9142], ["Ho", 0.514, 0.0389, 0.0636], ["Ho", 0.746, 0.8932, 0.3027], ["Ho", 0.9795, 0.0924, 0.4227], ["O", 0.4039, 0.6032, 0.0305], ["O", 0.71, 0.6715, 0.2], ["Ho", 0.2282, 0.9434, 0.249], ["O", 0.0252, 0.2381, 0.2852], ["O", 0.2637, 0.5246, 0.2211], ["O", 0.9597, 0.2919, 0.7975], ["O", 0.5752, 0.8828, 0.1751], ["Ho", 0.1445, 0.97, 0.961], ["Ho", 0.6879, 0.158, 0.529], ["Ho", 0.1456, 0.8688, 0.5735], ["O", 0.789, 0.0436, 0.4153], ["O", 0.5429, 0.6045, 0.5769], ["Ho", 0.9216, 0.3983, 0.3756], ["O", 0.4953, 0.4075, 0.1934], ["O", 0.7995, 0.9161, 0.1066], ["Al", 0.025, 0.202, 0.1323], ["O", 0.9751, 0.0276, 0.8563], ["O", 0.5233, 0.0559, 0.5364], ["O", 0.0555, 0.0443, 0.1217], ["O", 0.3219, 0.4847, 0.5618], ["O", 0.1504, 0.7612, 0.2837], ["Ho", 0.6469, 0.7058, 0.7344], ["Ho", 0.3026, 0.2248, 0.9437], ["Ho", 0.0824, 0.1596, 0.7157], ["O", 0.3063, 0.053, 0.0736], ["O", 0.0041, 0.7888, 0.7156], ["O", 0.3856, 0.9095, 0.3512], ["O", 0.2187, 0.082, 0.8284], ["Al", 0.3929, 0.6329, 0.6421], ["Ho", 0.1448, 0.6577, 0.1189], ["Ho", 0.519, 0.407, 0.5498], ["Ho", 0.2026, 0.3397, 0.2694], ["O", 0.8027, 0.5061, 0.4954], ["O", 0.759, 0.7942, 0.6135], ["O", 0.5948, 0.8066, 0.3925], ["O", 0.2643, 0.8234, 0.91], ["O", 0.1543, 0.2814, 0.0804], ["O", 0.4702, 0.6418, 0.2929], ["O", 0.0061, 0.0154, 0.6011], ["O", 0.3557, 0.241, 0.3401], ["O", 0.3039, 0.7292, 0.5484], ["Ho", 0.08, 0.4507, 0.8227], ["Al", 0.4713, 0.8055, 0.2675], ["Al", 0.5004, 0.2766, 0.2865], ["Ho", 0.2203, 0.6088, 0.4142], ["O", 0.3079, 0.9658, 0.6229], ["O", 0.5037, 0.8503, 0.9535], ["O", 0.4154, 0.2697, 0.6417], ["O", 0.4492, 0.1063, 0.8796], ["O", 0.375, 0.5668, 0.7806], ["O", 0.8019, 0.4318, 0.2184], ["Al", 0.9514, 0.9217, 0.1332], ["Al", 0.4552, 0.5192, 0.9041], ["O", 0.219, 0.3291, 0.7849], ["Al", 0.3796, 0.7667, 0.0048], ["Ho", 0.4731, 0.8687, 0.525], ["Ho", 0.7008, 0.293, 0.104], ["Ho", 0.9074, 0.6629, 0.5826], ["O", 0.7484, 0.1087, 0.7223], ["O", 0.5699, 0.1743, 0.195], ["O", 0.9595, 0.9036, 0.2885], ["O", 0.8816, 0.2233, 0.0766]]}, "run_times": ["r²SCAN and HSE06 on the channel's crystal in our DFT code (4 atoms): 11 s on 16 vCPUs (Intel Xeon).", "melt, quench and vibrations of the glass with PET-MAD, 6 runs (100 atoms): 816 to 1,020 s each on 4 vCPUs (Intel Xeon).", "r²SCAN relaxation of the glass in our DFT code, 6 runs (100 atoms): 86 to 405 s each on 16 vCPUs (AMD EPYC).", "levels of the glass in our DFT code, once with HSE06 and twice with dielectric-dependent PBE0, 6 runs (100 atoms): 172 to 600 s each on 16 vCPUs (AMD EPYC, Intel Xeon).", "melt and quench of the insulator on the channel with PET-MAD, 10 runs (287 atoms): 659 to 1,986 s each on 16 vCPUs (AMD EPYC, Intel Xeon).", "r²SCAN relaxation of the stack in our DFT code, 10 runs (377 atoms): 459 to 1,254 s each on 16 vCPUs (AMD EPYC, Intel Xeon)."]}